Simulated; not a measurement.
{"formula": "CsRbSiSeS2", "space_group": "C2/m", "property": "effective masses", "method": {"name": "r²SCAN+rVV10 without spin–orbit coupling or phonons, as the bare bands' conductivity masses, averaged over each edge's carriers at 300 K", "program": "The DFT code and BoltzTraP2 26.3.1", "known_error": "We have no test on bands as narrow as its holes', whose masses depend strongly on the functional, and whose real carriers often hop as small polarons, while in our tests the electrons' masses of 12 semiconductors were 8% off HSE06's."}, "notes": ["A carrier's mass is the harmonic mean over directions.", "The distance to the next band is the least at one k-point, among the states within 0.1 eV of the edge.", "Coordinates of k are in the reciprocal axes of the conventional cell.", "The remaining notes are on the crystal's structure and ground state.", "The gap in r²SCAN+rVV10 is typically 20 to 30% too narrow, by our tests."], "values": {"electron_mass_mₑ": 1.2, "electron_masses_by_direction_mₑ": {"at 15° from [101]": 0.73, "along b": 1.1, "at 7° from [10−1]": 3.6}, "electron_density_of_states_mass_mₑ": 1.4, "effective_density_of_conduction_states_at_300_K_per_cm3": 4.2e+19, "conduction_bottom_at": "zone-boundary point k = (1, 0, −0.5)", "distance_to_the_next_conduction_band_eV": 0.57, "hole_mass_mₑ": 3.5, "hole_masses_by_direction_mₑ": {"at 3° from the normal to the ab plane": 2.9, "along b": 3.0, "at 3° from a": 5.8}, "hole_density_of_states_mass_mₑ": 3.3, "effective_density_of_valence_states_at_300_K_per_cm3": 1.5e+20, "valence_top_at": "zone-boundary point k = (1, 0, 0)", "distance_to_the_next_valence_band_eV": 0.01}, "structure": {"cell": {"a": 13.646, "b": 7.028, "c": 9.939, "beta": 126.74}, "sites": [["Cs", "4i", 0.2111, 0, 0.8257], ["Rb", "4i", 0.425, 0, 0.6424], ["Si", "4i", 0.116, 0, 0.1774], ["Se", "4i", 0.1119, 0, 0.3971], ["S", "4g", 0, 0.23, 0], ["S", "4i", 0.2884, 0, 0.2322]], "relaxed_in": "r²SCAN+rVV10", "starting_structure": "a calculated one from the Open Quantum Materials Database"}, "ground_state": {"method": "r²SCAN+rVV10", "program": "dft", "energy_above_hull_meV_per_atom": 0, "magnetic_order": "none"}, "run_times": {"this_property": ["r²SCAN+rVV10 single point with band energies, 5 runs (12 atoms, 30 k-points): from 9 s (bands at 46 k-points) to 25 s (bands at 265 k-points) on 16 vCPUs, summing to 74 s.", "BoltzTraP2, band interpolation and Boltzmann transport (12 atoms, 6 bands, 564 irreducible k-points): 4 s on 4 vCPUs (Intel Xeon).", "Together these used 20 vCPU-minutes."]}}